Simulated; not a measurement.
{"formula": "Lu3Cu3Ga8", "space_group": "Immm", "property": "electric field gradients and quadrupole couplings", "method": {"name": "r²SCAN", "program": "dft", "known_error": "In our tests on 74 crystals, 83 quadrupole couplings of various elements lay typically 10% from the measured ones, and within 25% four times in five, though small ones can be far off."}, "notes": ["The gradients are for atoms at rest. Vzz is the tensor's principal value of largest size. A coupling is the size of eQVzz/h, for the isotope's tabulated quadrupole moment Q (Stone, IAEA, INDC(NDS)-0833, 2021). A site's number counts its element's sites in the structure's order.", "Spin–orbit coupling is left out, which can move the gradients at and beside Lu. In our tests it moved some heavy elements' by next to nothing, and Bi's in Bi₂Se₃ by over half."], "caution": "Some of these results are doubtful; see the notes after them.", "structure": {"cell": {"a": 4.152, "b": 9.309, "c": 12.066}, "sites": [["Lu", "2a", 0, 0, 0], ["Lu", "4i", 0, 0, 0.3024], ["Cu", "2d", 0.5, 0, 0.5], ["Cu", "4h", 0, 0.1851, 0.5], ["Ga", "8l", 0, 0.2903, 0.1304], ["Ga", "8l", 0, 0.3654, 0.3463]], "relaxed_in": "r²SCAN", "starting_structure": "a calculated one from the Materials Project"}, "values": {"sites": {"Lu1": {"Vzz_1e21_V_per_m2": -7.14, "asymmetry": 0.93, "isotope": "175Lu", "quadrupole_coupling_size_MHz": 603, "highest_NQR_line_MHz": 117}, "Lu2": {"Vzz_1e21_V_per_m2": 8.45, "asymmetry": 0.8, "isotope": "175Lu", "quadrupole_coupling_size_MHz": 713, "highest_NQR_line_MHz": 142}, "Cu1": {"Vzz_1e21_V_per_m2": 2.09, "asymmetry": 0.4, "Vzz_axis": "along b", "isotope": "63Cu", "quadrupole_coupling_size_MHz": 11.1, "highest_NQR_line_MHz": 5.7}, "Cu2": {"Vzz_1e21_V_per_m2": 0.79, "asymmetry": 0.01, "Vzz_axis": "along c", "isotope": "63Cu", "quadrupole_coupling_size_MHz": 4.22, "highest_NQR_line_MHz": 2.11}, "Ga1": {"Vzz_1e21_V_per_m2": 4.33, "asymmetry": 0.71, "isotope": "69Ga", "quadrupole_coupling_size_MHz": 17.9, "highest_NQR_line_MHz": 9.67}, "Ga2": {"Vzz_1e21_V_per_m2": 2.87, "asymmetry": 0.15, "isotope": "69Ga", "quadrupole_coupling_size_MHz": 11.8, "highest_NQR_line_MHz": 5.94}}}, "ground_state": {"method": "r²SCAN", "program": "dft", "energy_above_hull_meV_per_atom": 1, "magnetic_order": "none"}, "notes_on_the_results": {"notes": ["At Cu2, a coarser mesh of k-points changes the gradient by 5%.", "By Löwdin's projections, Cu1's d orbitals hold 9.70 electrons, and dxy + dx²−y² − (dxz + dyz)/2 − dz² is +0.04, with z along the axis of Vzz; Cu2's d orbitals hold 9.69 electrons, and dxy + dx²−y² − (dxz + dyz)/2 − dz² is +0.04, with z along the axis of Vzz. These counts move charge from anions to cations, so they compare only between sites with like neighbours, and to about 0.03 electron. A positive imbalance makes Vzz more positive, but uneven p orbitals, which aren't counted, often outweigh it.", "At Lu1, Lu2, Ga1 and Ga2, a coarser mesh of k-points may change the gradient by up to a quarter, or by 0.04 × 10²¹ V/m² where it is small.", "Where the asymmetry is near 1, Vzz's sign and axis say little."]}, "run_times": {"this_property": ["r²SCAN single point with electric field gradients, 2 runs (14 atoms): 20 s (400 k-points) and 43 s (864 k-points) on 16 vCPUs (AMD EPYC).", "r²SCAN single point (14 atoms, 400 k-points): 32 s on 16 vCPUs (AMD EPYC).", "Together these used 25 vCPU-minutes."]}}